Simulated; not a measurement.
{"formula": "Rb2WO4", "space_group": "C2/m", "property": "point defect", "of": {"defect": "Nb on W's site"}, "method": {"name": "HSE06 supercell at one k-point, with the atoms held where r²SCAN left them after a search in PBEsol, and corrected for its size", "program": "VASP 6.6.1, with our DFT code for the band gap and the permittivities, and pydefect 0.10.1 for the correction", "known_error": "Only two deep acceptors' levels were checked, which were 0.06 and 0.13 eV deeper than measured; it binds localised holes less deeply than our study in r²SCAN, by up to 2 eV in the widest gaps."}, "notes": ["Charges from +3 to −1 were calculated, in a supercell of 56 atoms whose images lie 10.1 Å apart. There, at one mean-value k-point, away from Γ, VASP relaxed 21 defect structures with PBEsol, and then, with r²SCAN, the best at each charge that the defect held. A relaxation stops, often at its first step in the second functional, once it is predicted to gain under 4 meV more in the first or 8 meV in the second, and that gain is counted. One that runs out of steps may have up to 50 meV left. The size correction (after Kumagai and Oba) uses a static permittivity of 5.0 to 8.0 by axis.", "Where Nb has a partly filled d or f shell, its levels are less sure, since its structures and spins come from semilocal functionals, and a hybrid too can misplace such a shell.", "This Nb has no valence electron left to give once the defect's charge is −1, so at +1 the further holes are on the host's atoms. Only the nearest neighbours are listed, so longer bonds may be left out.", "In such a compound of W, HSE06's gap may be too wide as well as too narrow, and the levels' depths err with it.", "The remaining notes are on the crystal's structure and ground state.", "In a wide-gap oxide of Ti, V, Nb, Ta, Mo or W, the gap in r²SCAN is typically 0 to 15% below the measured edge of absorption, by our tests."], "caution": "Some of these results are doubtful; see the notes after them.", "structure": {"cell": {"a": 12.874, "b": 6.27, "c": 7.874, "beta": 115.82}, "sites": [["Rb", "4i", 0.0104, 0, 0.2368], ["Rb", "4i", 0.3444, 0, 0.2553], ["W", "4i", 0.3257, 0, 0.7774], ["O", "4i", 0.1746, 0, 0.6258], ["O", "4i", 0.4097, 0, 0.6472], ["O", "8j", 0.1421, 0.2681, 0.0782]], "relaxed_in": "r²SCAN", "starting_structure": "a measured one from the Crystallography Open Database"}, "values": {"host_band_gap_eV": 6.17, "stable_charges": [1, -1], "further_charges_may_be_stable": true, "transition_levels": [{"charges": "+1/-1", "above_valence_band_eV": 2.0, "below_conduction_band_eV": 4.18}]}, "ground_state": {"method": "r²SCAN", "program": "our DFT code", "energy_above_hull_meV_per_atom": 0, "magnetic_order": "none"}, "notes_on_the_results": {"notes": ["VASP then ran HSE06 on four of the defect's structures and on the perfect cell, with the atoms held. Those are the states that were stable in r²SCAN or might become so, with any other spin that lay lowest in PBEsol but that neither of the two could hold, and the hybrid hasn't tested any other charge. The valence-band top is the perfect cell's highest level, moved by r²SCAN's step from its k-point to the true top, and the gap of 6.2 eV is HSE06's by our DFT code. These values leave out spin–orbit coupling, which hardly changes the ground state's gap.", "A charge of +2 isn't counted, since in r²SCAN the last carrier at +2 lies on the host, and is repelled by the defect.", "As the Fermi level rises through the gap, the defect's charge seems to go from +2 to +1, then −1. (+2/+1) isn't settled, and came out 0.42 eV above the valence-band top and 5.75 eV below the conduction-band bottom. (+1/−1) lies 2.00 eV above the valence-band top and 4.18 eV below the conduction-band bottom. It takes more than one electron at once (negative U), and there the charge 0 lies 0.24 eV higher.", "Counting from the valence-band top, the study from r²SCAN's energies, in the same gap, has (+2/+1) at 0.42 eV; (+1/0) unsettled at 1.18 eV; (0/−1) at 2.56 eV. That study's energy at a charge of 0 isn't plain r²SCAN's, whose self-interaction tends to spread a carrier. The trapped hole's energy is taken from its orbital, as calculated in the same structure without that carrier. Not all of that study's levels are settled.", "At a charge of −1, it has 4 O at 1.87 Å, where W had 4 O at 1.78 Å. At a charge of +1, it has 5 O at 1.81 to 2.10 Å, where W had 4 O at 1.78 Å, and lies 0.9 Å off the site, and 2 O atoms have moved 1.1 to 1.4 Å off their sites, and two O have formed a bond of 1.51 Å. At a charge of +2, with one unpaired electron and 94% of the atoms' spin on two O, it has 4 O at 1.78 to 2.14 Å, where W had 4 O at 1.78 Å (of which 1 O is now 2.17 Å away), and lies 0.9 Å off the site, and 2 O atoms have moved 1.2 to 1.3 Å off their sites, and two O have formed a bond of 1.38 Å.", "At a charge of +2, HSE06 leaves a force of 1.9 eV/Å, net of any in the perfect cell, on an atom, so that state might gain up to some tenths of an eV by relaxing. With self-interaction taken out, the study in r²SCAN traps a hole 2.56 eV from the valence-band top, at a charge of 0. Methods can differ by half an eV or more on such a carrier, even on one structure."]}, "run_times": {"this_property": ["Our DFT code, r²SCAN single point (14 atoms, 36 k-points): 11 s on 4 vCPUs (Intel Xeon Platinum 8259CL).", "Our DFT code, HSE06 single point with band energies (14 atoms, 3×3×3 k-mesh, bands at 3 k-points): 88 s on 16 vCPUs (Intel Xeon).", "Our DFT code, r²SCAN single point with band energies (14 atoms, 75 k-points, bands at 4 k-points): 16 s on 4 vCPUs (Intel Xeon 6975P-C).", "Our DFT code, r²SCAN DFPT Γ-point phonons, permittivity and Born charges with their ground state (14 atoms, 36 k-points, further k-points of its own for the field's response): 51 s on 4 vCPUs (Intel Xeon 6975P-C).", "pydefect, finite-size charge corrections, 32 runs: 1 to 3 s each on 4 vCPUs, summing to 60 s.", "Its runs, timed or not, include those on the perfect crystal, and the semilocal search for the defect's structures."]}}